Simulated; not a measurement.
{"formula": "Ca2RhPdP2", "space_group": "Pmc2_1", "property": "optical response and colour of a metal", "method": {"name": "r²SCAN", "program": "dft", "known_error": "In our tests on 21 metals, its reflectance near 633 nm missed the measured one by 4 percentage points in the median, but by 19 to 28 in copper, TiN and AuAl₂, and in an earlier test by 38 in VN."}, "notes": ["The spectrum is that of independent particles, without local fields or spin–orbit coupling. The free electrons' damping isn't calculated, but taken as 0.1 eV. The transitions between bands are smeared by 0.1 eV, and their lifetimes, which would smooth peaks and dips, are left out.", "A reflectance is a flat surface's at normal incidence, and the colour is that of its mirror reflection in daylight. They and ε are means over polarisations. The film is free-standing and has that mean ε, and the sunlight is AM1.5G. The sphere is far smaller than the wavelength, and a value for a range is a mean over photon energy.", "The lowest plasmon is taken as the first energy at which ε₁ rises through zero with an ε₂ under 2, or under 5 if that zero is sharp. The strongest peak of energy loss can lie far higher. Over 8 eV ε₁ often grazes zero, so the plasmon can be many eV wide, and another zero could have counted. Its energy hasn't been tested against measurement."], "structure": {"cell": {"a": 4.26, "b": 8.23, "c": 6.681}, "sites": [["Ca", "2a", 0, 0.0922, 0], ["Ca", "2a", 0, 0.371, 0.4358], ["Rh", "2b", 0.5, 0.349, 0.0683], ["Pd", "2b", 0.5, 0.1543, 0.6849], ["P", "2b", 0.5, 0.1276, 0.3112], ["P", "2b", 0.5, 0.425, 0.7505]], "relaxed_in": "r²SCAN", "starting_structure": "a calculated one, made by putting other elements into a structure from the Materials Project or the Crystallography Open Database and relaxing it with the learned potential PET-OMat"}, "values": {"unscreened_plasma_energy_of_free_electrons_eV": 2.63, "least_unscreened_plasma_energy_over_polarisations_eV": 2.18, "polarisation_of_plasmon_and_onset": "along c", "lowest_plasmon_eV": 15.56, "interband_onset_eV": null, "reflectance_percent": {"450 nm": 45, "550 nm": 48, "633 nm": 47, "650 nm": 47}, "permittivity_at_633_nm": {"ε1": 3.3, "ε2": 15}, "interband_ε2": {"0.5 eV": 4.4, "0.75 eV": 7.7, "1 eV": 6.9, "1.25 eV": 12, "1.5 eV": 21, "2 eV": 14, "3 eV": 9.7, "5 eV": 5.3}, "colour_CIELAB": {"L*": 75, "a*": -1, "b*": 3, "C*": 3}, "sunlight_absorbed_by_an_opaque_piece_percent": 56, "daylight_through_a_10_nm_film_percent": 31, "width_of_hyperbolic_range_eV": 0.0, "absorption_of_a_small_sphere_in_water_um2_per_um3": {"400 to 700 nm": 15, "700 to 1350 nm": 2.8}, "mean_interband_ε2_from_800_to_2500_nm": 10}, "ground_state": {"method": "r²SCAN", "program": "dft", "energy_above_hull_meV_per_atom": 10, "magnetic_order": "none"}, "notes_on_the_results": {"notes": ["The free electrons' plasma energy is 2.63 eV (2.2 along a, 2.3 along b and 3.3 along c). The plasmon is given for light polarised along c, where the crystal conducts best. That polarisation's ε₁ first rises through zero at 0.66 eV, but with an ε₂ of 11 that is too damped to count as a plasmon. The lowest zero that is sharp, or has little loss, is the plasmon at 15.56 eV. By axis, the lowest plasmons are: 0.74 eV along a, none under 8 eV (a zero at 0.48 eV is too damped) along b and none under 8 eV (a zero at 0.66 eV is too damped) along c.", "Up to 8 eV, the mean ε₂ of the transitions between bands has a local peak of 25 at 1.6 eV. For light polarised along c, the ε₂ of the transitions between bands is already over 1 at 0.3 eV, the lowest energy that is looked at, so no onset is given. A clear window, in which it stays under 1 just above the plasmon, is looked for only where the plasmon lies under 5 eV.", "At 633 nm, by axis, ε is 11 + 2.8i along a, 9.0 + 17i along b and −9.8 + 24i along c. Depending on the polarisation, it reflects 29% along a, 46% along b and 65% along c, a contrast of 36 points.", "Between 0.5 and 5 eV, a small sphere of it in water absorbs with its most prominent peak at 0.64 eV, where its cross-section for each volume is 11 μm² per μm³ and ε is −3.0 + 2.6i for the polarisation that absorbs most. By 5 eV that cross-section has risen further, to 55. The sphere's plasmon needs ε₁ near −3.5 and a small ε₂.", "From 1.65 eV to 4.72 eV, ε₁ is negative for one polarisation and positive for another, and that is the widest of several such stretches. But to count as hyperbolic it has to be larger in size than ε₂ in both, and no such range is 0.05 eV wide. Within that stretch it comes nearest at 2.68 eV, where ε is 7.0 + 6.5i along a, −0.68 + 16i along b and −5.8 + 9.4i along c."]}, "run_times": {"this_property": ["r²SCAN single point with independent-particle optics (12 atoms, 240 k-points, 60-point k-mesh for the optics, 174 bands, k·p interpolation between the k-points): 2.1 min on 4 vCPUs (AMD EPYC)."]}}